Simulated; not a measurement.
{"formula": "MgSnP2", "space_group": "I-42d", "property": "electronic permittivity and Born charges", "method": {"name": "HSE06 perturbation theory, with the ions held, on the structure from r²SCAN", "program": "dft", "known_error": "In our tests of HSE06 on 19 crystals without moments, the electronic permittivity was typically 2% from the measured one, and at worst 35% too low."}, "notes": ["The indices and the reflectance, at normal incidence, hold well below the gap and above the vibrations, and the polarisability is by Clausius and Mossotti's relation. A single permittivity is a mean over directions, and the single index and the reflectance follow from the mean electronic permittivity. The principal indices are listed lowest first, and the birefringence is their spread.", "Tensors have x along a and y in the plane of a and b, and a Born tensor is that of the atom at its site's listed position, with a row for each direction of the field.", "The structure's stability wasn't tested in HSE06.", "The values leave out spin–orbit coupling.", "The remaining notes are on the crystal's structure and ground state.", "The gap in r²SCAN is typically 20 to 30% too narrow, by our tests."], "structure": {"cell": {"a": 5.901, "c": 11.494}, "sites": [["Mg", "4a", 0, 0, 0], ["Sn", "4b", 0, 0, 0.5], ["P", "8d", 0.2538, 0.25, 0.125]], "relaxed_in": "r²SCAN", "starting_structure": "a calculated one from the Materials Project"}, "values": {"electronic_permittivity": 7.81, "refractive_index": 2.79, "principal_refractive_indices": [2.763, 2.763, 2.855], "birefringence": 0.092, "reflectance_below_the_gap": 0.224, "electronic_polarisability_Å3_per_formula_unit": 16.6, "electronic_permittivity_tensor": [[7.63, 0, 0], [0, 7.63, 0], [0, 0, 8.15]], "born_charges_e": [{"site": "Mg", "mean": 1.88, "tensor": [[2.0, 0.32, 0], [-0.32, 2.0, 0], [0, 0, 1.62]]}, {"site": "Sn", "mean": 2.62, "tensor": [[2.5, -0.6, 0], [0.6, 2.5, 0], [0, 0, 2.87]]}, {"site": "P", "mean": -2.25, "tensor": [[-2.15, 0, 0], [0, -2.35, 0.1], [0, -0.02, -2.25]]}]}, "ground_state": {"method": "r²SCAN", "program": "dft", "energy_above_hull_meV_per_atom": 0, "magnetic_order": "none"}, "run_times": {"this_property": ["HSE06 single point (8 atoms, 3×3×3 k-mesh): 9 s on 16 vCPUs (AMD EPYC).", "HSE06 DFPT permittivity and Born charges with their ground state (8 atoms, 3×3×3 k-mesh, 6×6×6 k-mesh for the field's response in a reduced basis, 2×2×2 k-mesh for the exact exchange in that response): 4.2 min on 16 vCPUs (AMD EPYC).", "Together these used 69 vCPU-minutes."]}}